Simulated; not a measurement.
{"material": "amorphous Si₆₂Ba₃₈ oxide", "nominal_atomic_percent": {"Ba": 14.5, "O": 61.83, "Si": 23.66}, "how_its_cells_were_made": "The learned potential PET-MAD-S 1.6 cooled 6 melts of about 101 atoms (starting temperature 3800 to 4400 K) at 85 to 96 K/ps, with its pressure corrected to DFT's, to 45% of their starting temperature, and then to 300 K in a few ps. VASP, in r²SCAN+rVV10 without spin, then relaxed each glass's atoms and volume at 0 K. Springs kept the hot anions from pairing. So fast a quench leaves more disorder than a real glass has, and the composition may really crystallise or unmix.", "cell": "Number 3 of 6. One cell's values scatter about the glass's.", "atoms_in_the_cell": {"Ba": 15, "O": 63, "Si": 24}, "structure": {"method": "A learned potential's quench, last relaxed in r²SCAN+rVV10 by our DFT code.", "cubic_cell_side_angstrom": 11.921, "positions_angstrom": {"Ba": [[6.85, 1.87, 7.63], [3.7, 10.9, 4.32], [3.48, 3.58, 7.69], [2.58, 9.61, 11.78], [11.57, 5.77, 2.74], [11.61, 10.34, 4.61], [6.88, 10.62, 1.63], [0.34, 9.88, 8.64], [3.59, 5.39, 1.7], [8.46, 6.03, 0.75], [6.67, 4.62, 4.67], [3.36, 1.5, 11.62], [6.86, 9.27, 6.37], [1.93, 6.04, 10.16], [7.51, 6.01, 8.1]], "O": [[5.24, 5.79, 6.59], [10.23, 6.07, 6.45], [5.34, 9.02, 3.1], [0.61, 3.22, 3.42], [4.98, 11.08, 11.64], [7.72, 7.06, 5.4], [10.9, 3.96, 7.72], [0.98, 1.58, 1.43], [10.09, 7.8, 4.44], [5.94, 2.76, 11.31], [8.07, 8.71, 8.53], [8.87, 5.71, 3.34], [7.27, 10.06, 10.78], [1.45, 0.21, 3.78], [3.0, 6.12, 7.95], [10.24, 0.81, 0.64], [10.74, 1.37, 4.3], [4.03, 7.3, 11.51], [3.18, 6.95, 5.42], [7.71, 1.2, 0.42], [5.91, 5.42, 11.54], [8.85, 5.03, 10.23], [9.11, 8.22, 10.96], [0.11, 11.58, 6.69], [1.28, 3.8, 9.05], [11.81, 1.61, 8.36], [1.87, 9.09, 4.55], [8.5, 4.04, 6.61], [3.75, 4.13, 10.75], [0.1, 11.08, 1.78], [6.29, 7.77, 0.92], [2.36, 11.71, 9.76], [0.5, 6.85, 5.15], [4.51, 8.3, 7.31], [9.56, 11.52, 2.81], [6.6, 7.56, 10.32], [8.29, 2.38, 10.04], [10.71, 3.89, 5.06], [8.19, 0.8, 4.77], [1.06, 4.33, 1.12], [11.79, 8.95, 11.03], [11.17, 8.62, 6.72], [5.25, 10.04, 9.14], [0.66, 2.27, 5.92], [3.06, 2.97, 2.16], [6.15, 11.64, 5.95], [7.78, 8.07, 2.97], [3.42, 10.73, 7.54], [6.62, 0.44, 10.01], [10.85, 3.17, 10.18], [8.91, 2.14, 2.57], [1.99, 6.84, 3.04], [5.88, 4.12, 9.06], [5.97, 0.26, 3.33], [4.41, 1.2, 8.72], [9.28, 3.34, 0.29], [2.72, 11.49, 1.53], [6.0, 2.23, 5.25], [10.59, 7.45, 1.01], [2.28, 1.09, 7.36], [9.87, 10.05, 0.68], [5.73, 6.24, 2.93], [2.74, 8.81, 9.28]], "Si": [[1.48, 3.05, 1.99], [1.4, 0.18, 2.2], [7.82, 8.68, 10.08], [7.09, 1.7, 10.91], [3.17, 0.22, 8.44], [6.15, 7.74, 2.62], [10.48, 11.32, 1.42], [5.91, 10.89, 10.37], [3.9, 9.4, 8.38], [9.31, 1.0, 3.67], [11.68, 2.66, 4.66], [9.35, 3.58, 10.55], [1.94, 7.49, 4.51], [9.09, 1.89, 0.98], [3.97, 6.74, 6.83], [10.04, 4.45, 6.46], [8.61, 7.12, 4.08], [5.34, 4.16, 10.56], [5.59, 7.07, 11.51], [0.69, 1.08, 7.04], [10.47, 8.63, 11.87], [11.01, 7.35, 5.8], [11.77, 3.17, 8.83], [6.46, 0.77, 4.75]]}}, "density": {"method": "The volume that VASP's r²SCAN+rVV10 gave after the learned potential's quench.", "known_error": "It was 4% from the measured density (root mean square) in 45 oxide glasses and dense films.", "g_per_cm3": 3.67}, "thermal_conductivity": {"method": "Calculated by the harmonic theory of Allen and Feldman, in r²SCAN+rVV10 without spin, by our plane-wave PAW DFT code. That relaxed the cell's atoms again at its volume, to 0.003 eV/Å, and found its force constants by perturbation theory, at 500 eV and Γ. They were interpolated to 4×4×4 wavevectors, with the long-ranged forces of the Born charges. A mode's diffusivity sums its couplings to the others by the heat flux, and we gave that sum's delta function a Gaussian's standard deviation of 1.2 meV, which is four spacings of the lower half of the modes. The modes have Bose–Einstein statistics, and the structure is frozen at every temperature. Anharmonicity, the long free paths of sound waves, any electrons' heat and a film's interfaces are left out.", "known_error": "It usually reads low, and it failed its check on films. For about 55 bulk oxide glasses at room temperature, it gave a median 0.8 of the measured value, and 0.65 to 1.1 for eight in ten. About a quarter of those were measured as diffusivities, which we multiplied by our own heat capacities. For 19 oxide and nitride films the median was 0.8 too, but that range was 0.5 to 1.6, and it predicted the changes between one laboratory's films no better than assuming none. In–Zn and In–Ga–Zn oxides read 0.45 to 0.75, and no oxide of Hf or Zr could be checked. Other temperatures are nearly unchecked, and the cold values can be much lower still, as Si₃N₄'s was at 100 K.", "at_300_k_w_per_m_k": 0.502, "along_x_y_and_z_at_300_k_w_per_m_k": [0.495, 0.515, 0.495], "by_temperature_w_per_m_k": {"100 K": 0.301, "150 K": 0.379, "200 K": 0.433, "250 K": 0.472, "300 K": 0.502, "400 K": 0.543, "500 K": 0.569, "600 K": 0.586}}, "dielectric_response": {"method": "Perturbation theory in r²SCAN+rVV10 by our DFT code, on a shifted 2×2×2 mesh, with the ions' part from the harmonic modes at Γ. One soft mode can dominate that part in a cell.", "known_error": "These weren't themselves checked against measurements. In 356 oxide cells both constants were a median 2% above those of a method in VASP, whose static constant erred by about 25% against measured oxides. That one was 1.6 to 1.8 times too high for five of nine films with much La or Zr, and only 0.4 to 0.6 of the four highest measured constants, those of Nb₂O₅, SrTa₂O₆, LaLuO₃ and a bismuth borate.", "electronic_dielectric_constant": 2.59, "static_dielectric_constant": 7.95, "mean_born_charges_e": {"Ba": 2.58, "O": -1.8, "Si": 3.1}}, "run_times": ["r²SCAN+rVV10 relaxation, perturbation theory with a field and Allen–Feldman sums in our DFT code (102 atoms): 642 s on 16 vCPUs (AMD EPYC)."]}